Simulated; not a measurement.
{"formula": "PtIn10Se10", "space_group": "Pbam", "property": "orbital make-up of the electronic states", "method": {"name": "r²SCAN+rVV10, with Löwdin's projections of the states", "program": "our DFT code", "known_error": "In our tests on 61 crystals, our DFT code and VASP agreed within 0.05 eV on a centre and 1 point on a share nine times in ten, but another choice of orbitals often changes a share by 10 to 60% of itself, and typically moves a centre by 0.1 eV, or by 0.3 for an early metal's d and 0.7 for a metal's p."}, "notes": ["Our DFT code projects the states on free atoms' orbitals, made orthogonal by Löwdin's method, and our own script averages over energy, so counts and shares are approximate.", "A shell's centre is the mean energy of the middle 80% of its filled states, over all its element's atoms, and its marks are the means around their 10% and 90% points. Its count includes its share of the bonds, so a formally empty shell has one too.", "Energies are from the Fermi level, and states are counted down to −12 eV, or −17 for In 5s, In 5p and Se 4p. A shell may have gaps between its marks, so its centre is a mean and needn't be a level. Weight in a distant band can pull a mark far out, and the centre too.", "Densities of states are of both spins, and are converged to about 5%, except beside narrow peaks and in dips. Those at the Fermi level are averaged over about 0.1 eV, so beside a steep edge they take in its tail.", "The rest of the states lies in shells that aren't named, such as most elements' outer s, or in no orbital, as between the atoms. Most metals' empty p shells aren't projected on, so their neighbours' counts and shares take in part of that weight.", "These states are calculated without spin–orbit coupling, which would split In 5p, Pt 5d and Se 4p."], "caution": "The crystal's structure or ground state is in some doubt; see the notes after the results.", "values": {"filled_shells": {"Pt 5d": {"electrons_per_atom": 8.9, "centre_eV": -3.13, "lower_mark_eV": -4.4, "upper_mark_eV": -2.2}, "In 5s": {"electrons_per_atom": 1.2, "centre_eV": -4.85, "lower_mark_eV": -9.1, "upper_mark_eV": -1.1}, "In 5p": {"electrons_per_atom": 1.6, "centre_eV": null, "lower_mark_eV": null, "upper_mark_eV": -0.9}, "Se 4p": {"electrons_per_atom": 4.5, "centre_eV": -2.47, "lower_mark_eV": -5.4, "upper_mark_eV": -0.8}}, "states_at_the_fermi_level_per_eV_per_atom": 0.025, "mean_states_per_eV_per_atom_in_ranges_from_the_fermi_level": {"−1.5 to 0 eV": 0.6, "−0.3 to 0 eV": null, "0 to 0.3 eV": 0.015, "0 to 1.5 eV": 0.063}, "shares_at_the_fermi_level_percent": {"Se 4p": 64, "In 5p": 17, "In 5s": 16, "the rest": 4}, "states_at_the_fermi_level_per_eV_per_atom_of_its_element": {"Pt 5d": 0.001, "In 5s": 0.008, "In 5p": 0.009, "Se 4p": 0.033}}, "structure": {"cell": {"a": 11.867, "b": 12.379, "c": 7.599}, "sites": [["Pt", "2a", 0, 0, 0], ["In", "4f", 0, 0.5, 0.271], ["In", "4g", 0.162, 0.1468, 0], ["In", "4h", 0.1447, 0.2218, 0.5], ["In", "8i", 0.119, 0.9078, 0.2467], ["Se", "4g", 0.1119, 0.6146, 0], ["Se", "4h", 0.074, 0.7653, 0.5], ["Se", "4h", 0.2226, 0.0321, 0.5], ["Se", "8i", 0.1691, 0.3268, 0.2144]], "relaxed_in": "r²SCAN+rVV10", "starting_structure": "a calculated one from the Open Quantum Materials Database"}, "ground_state": {"method": "r²SCAN+rVV10", "program": "our DFT code", "energy_above_hull_meV_per_atom": 33, "magnetic_order": "none"}, "notes_on_the_results": {"notes": ["Part of In 5p lies far down, among the s bands, which pull its lower mark down to −12.8 eV, and can pull its centre too, which comes out at −4.25 eV, so neither is given as a value.", "No value is given for the mean density of states from −0.3 to 0 eV, since the k-mesh may be too coarse for it.", "Within 1.5 eV of the Fermi level the density of states, per eV and atom and averaged over about 0.1 eV, is highest (0.91) at −1.25 eV. Within 1.5 eV of the Fermi level it is lowest (0.010) at the upper end of that range.", "The remaining notes are on the crystal's structure and ground state.", "The ground state's bands, in r²SCAN+rVV10, touch or overlap only slightly, and that functional can close a real gap."]}, "run_times": {"this_property": ["Our DFT code, r²SCAN+rVV10 single point with density of states (42 atoms, 45 k-points, 324-point k-mesh for the density of states): 23 min on 16 vCPUs (Intel Xeon)."]}}